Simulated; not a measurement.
{"formula": "NaVSi2O6", "space_group": "C2/c", "property": "relaxed structure and formation energy", "method": {"name": "r²SCAN+U (U = 1 eV on V)", "program": "dft", "known_error": "On oxides and halides with a U in our tests, it missed measured formation enthalpies by 0.03 eV per atom and volumes by 1% on average. Its competing phases and elements may have used any of our builds. Put on one zero, their energies agreed within 0.13 meV per atom in nine of ten, but about one magnetic run in fifty ended in another state."}, "notes": ["A learned potential took the relaxation's first steps, and DFT finished it. No distortion of lower symmetry was looked for, except any that an order of spins or orbitals brings, so the crystal may be unstable against one.", "The hull is built from a list of measured and predicted phases of these elements, in the same method. Most of those were relaxed by a learned potential and then loosely by DFT, which in a few left the potential's cell as it was.", "The energies of the metals with a U, and of O₂, F₂ and Cl₂, each have a shift that is fitted to measured formation enthalpies.", "A label such as O1 counts that element's sites, in the structure's order.", "The formation energy is relative to bcc Na, V's fitted energy, diamond Si and O₂'s fitted energy.", "Our list of phases has no other structure of this formula, so none was compared.", "In our tests on oxides, the gap in r²SCAN with a U missed measured ones by 0.5 eV on average, and was about as often too wide as too narrow.", "r²SCAN+U can choose the wrong magnetic order, or give one to a crystal that really has none."], "caution": "Some of these results are doubtful; see the notes after them.", "structure": {"cell": {"a": 9.657, "b": 8.72, "c": 5.303, "beta": 106.69}, "sites": [["Na", "4e", 0, 0.199, 0.25], ["V", "4e", 0, 0.5935, 0.25], ["Si", "8f", 0.2078, 0.091, 0.7581], ["O", "8f", 0.1165, 0.4189, 0.1479], ["O", "8f", 0.1372, 0.2573, 0.6904], ["O", "8f", 0.1475, 0.01, 0.9852]], "relaxed_in": "r²SCAN+U (U = 1 eV on V)", "before_relaxation": {"source": "a measured one from the Crystallography Open Database", "space_group": "C2/c", "cell": {"a": 9.634, "b": 8.741, "c": 5.296, "beta": 106.9}, "sites": [["Na", "4e", 0, 0.1986, 0.25], ["V", "4e", 0, 0.5949, 0.25], ["Si", "8f", 0.2082, 0.0906, 0.7608], ["O", "8f", 0.1153, 0.4205, 0.144], ["O", "8f", 0.139, 0.2569, 0.6946], ["O", "8f", 0.1476, 0.0092, 0.9868]]}}, "values": {"formation_energy_eV_per_atom": -2.876, "energy_above_hull_meV_per_atom": 0, "band_gap_eV": 1.77, "gap_is_direct": true, "least_direct_gap_eV": 1.77, "density_g_per_cm3": 3.51, "volume_Å3_per_atom": 10.69, "magnetic_order": "antiferromagnetic", "kind_of_order_is_decided_in_this_method": true, "net_moment_μB_per_formula_unit": 0.0, "dimensions_of_bonding": 3, "is_polar": false, "nearest_neighbours_Å": {"Si–O": 1.6, "V–O": 1.95, "Na–O": 2.36}, "neighbours": {"Na": "8 O (6 at 2.36 to 2.43 and 2 at 2.80 Å)", "V": "6 O (2 at 1.95, 2 at 2.06 and 2 at 2.09 Å) [VO₆ octahedron, angles 83 to 96°]", "Si": "4 O at 1.60 to 1.65 Å [SiO₄ tetrahedron, angles 105 to 117°]", "O1": "1 Si at 1.63 Å, 2 V at 2.06 and 2.09 Å and 1 Na at 2.36 Å", "O2": "1 Si at 1.60 Å, 1 V at 1.95 Å (Si–O–V 147°) and 1 Na at 2.39 Å", "O3": "2 Si at 1.64 and 1.65 Å (140° apart) and 2 Na at 2.43 and 2.80 Å"}, "shortest_distances_of_other_pairs_Å": {"Na–Si": 3.01, "Si–Si": 3.09, "V–V": 3.11, "Na–V": 3.21, "V–Si": 3.25}, "lowest_mixture_of_other_formulas": [{"formula": "Na2Si2O5", "space_group": "P2_1/c", "share_of_atoms": 0.45, "formation_energy_eV_per_atom": -2.81, "structure_is_from": "the Materials Project"}, {"formula": "V2SiO5", "space_group": "Fddd", "share_of_atoms": 0.4, "formation_energy_eV_per_atom": -2.754, "structure_is_from": "Alexandria"}, {"formula": "SiO2", "space_group": "P3_221", "share_of_atoms": 0.15, "formation_energy_eV_per_atom": -3.12, "structure_is_from": "the Materials Project"}], "energy_above_that_mixture_meV_per_atom": -42}, "measured": ["Measured at 296 K: a = 9.634 Å, b = 8.741 Å, c = 5.296 Å and β = 106.90° (Ohashi et al., Acta Crystallographica C, 1994; COD 2010143). The relaxed volume is 0.2% larger. In the measured cell, the relaxed fractional coordinates put every atom within 0.03 Å of its measured place.", "The measured magnetic order is antiferromagnetic, by Raman scattering, on a powder, at low temperature (Konstantinović et al., arXiv:cond-mat/0210191, 2002).", "The measured Néel temperature is 19 K (quoted by Konstantinović et al., arXiv:cond-mat/0210191, 2002).", "A real order can be non-collinear, or repeat over a longer distance than any of the few arrangements that are calculated.", "Measured: volume 10.70 Å³/atom (diffraction).", "Measured: volume 10.67 Å³/atom (diffraction)."], "notes_on_the_results": {"notes": ["Through its 8 O, Na shares edges with 2 Na, 3 V and 4 Si, and corners with 4 Si. Through its 6 O, V shares edges with 3 Na and 2 V, and corners with 6 Si. Through its 4 O, Si shares edges with 2 Na, and corners with 2 Na, 3 V and 2 Si (Si–O–Si 140°).", "The relaxed crystal is itself among the listed phases, and the Materials Project or the COD lists a sample in its space group.", "Occupations of the d shells' natural orbitals, out of 1 for each spin, with U = 1 eV on V: V, majority 0.99 × 2, 0.26, 0.20, 0.13 and minority 0.21, 0.18, 0.10, 0.07 × 2.", "The electrons with a U may settle in several states, and this is the lowest that a search found in this cell.", "The band gap is direct, at the zone-boundary point k = (1, 0, 0). The valence bands are as high at the zone-boundary point k = (0.5, 0.5, 0), to within 0.01 eV. Here k is in the reciprocal axes of the conventional cell."]}, "run_times": {"relaxation_and_ground_state": ["r²SCAN+U single point, 10 runs (20 atoms): from 8 s to 24 s (both of those: 45 k-points, spin-polarised, light settings) on 4 vCPUs (AMD EPYC), summing to 2.2 min.", "r²SCAN+U single point, 11 runs (spin-polarised): from 8 s (40 atoms, 24 k-points, light settings) to 35 s (20 atoms, 175 k-points) on 16 vCPUs, summing to 2.5 min.", "r²SCAN+U search for the lowest filling of the orbitals, 2 runs (20 atoms, 12 k-points, spin-polarised, light settings): 9 to 90 s each on 4 vCPUs (AMD EPYC).", "r²SCAN+U relaxation, 2 runs (20 atoms, 45 k-points, spin-polarised, 6 steps): 25 to 41 s each on 16 vCPUs (AMD EPYC).", "r²SCAN+U single point with band energies, 2 runs (20 atoms, 175 k-points, spin-polarised): 35 s (bands at 107 k-points) and 80 s (bands at 32 k-points) on 16 vCPUs.", "Together these used 1.7 vCPU-hours."]}}